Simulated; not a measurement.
{"formula": "InGa2F9", "space_group": "P321", "property": "Seebeck coefficient against doping and temperature", "of": {"carriers": "electrons"}, "method": {"name": "Boltzmann equation at a constant relaxation time, on r²SCAN's bands with spin–orbit coupling", "program": "The DFT code and BoltzTraP2 26.3.1", "known_error": "In our only tests with gaps over 1 eV in r²SCAN, on three oxides and TiCoSb, whose gaps reach 2.2 eV, it fell short of all 14 measured coefficients, typically by a third."}, "notes": ["BoltzTraP2 interpolated the bands from 89 k-points that symmetry leaves distinct, and misses further points near the edges by about 1 meV.", "Each mass is that of one parabolic band with as many electrons and the same conductivity or Seebeck coefficient.", "The values without an axis are for grains of all orientations side by side.", "While one sign of carrier conducts, the coefficient depends on how the relaxation time changes with energy, and not on its length. The second set of values has scattering in proportion to the density of states, which in doped crystals missed measurements by more, nearly always falling short, and sometimes had the wrong sign.", "The highest power factor is sought among the dopings of 10¹⁷ to 10²¹ per cm³ that give the coefficient the carriers' own sign, and leave the Fermi level within 0.5 eV of the gap.", "Doping only moves the Fermi level in the static crystal's bands, which is crude at 10²¹ per cm³. Phonon drag and polarons are left out, and whether the crystal can be so doped or so heated isn't calculated.", "The remaining notes are on the crystal's structure and ground state.", "The gap of a halide in r²SCAN is typically 25 to 35% too narrow, by our tests."], "caution": "Some of these results are doubtful; see the notes after them.", "values": {"net_doping_per_cm3": [1e+18, 1e+19, 1e+20, 1e+21], "seebeck_coefficient_microvolt_per_K": {"300 K": [-410, -219, -71, null], "600 K": [-500, -304, -129, null], "900 K": [-553, -356, -171, null]}, "seebeck_coefficient_with_scattering_by_density_of_states_microvolt_per_K": {"300 K": [-361, -176, -47, null], "600 K": [-452, -258, -92, null], "900 K": [-504, -308, -128, null]}, "seebeck_coefficient_by_axis_microvolt_per_K": {"a": {"300 K": [-410, -219, -72, null], "600 K": [-500, -304, -129, null], "900 K": [-554, -357, -172, null]}, "c": {"300 K": [-410, -218, -71, null], "600 K": [-499, -304, -128, null], "900 K": [-552, -355, -170, null]}}, "conductivity_over_relaxation_time_1e18_per_ohm_m_s": {"300 K": [0.053, 0.53, 5.1, null], "600 K": [0.052, 0.52, 5.0, null], "900 K": [0.051, 0.51, 4.9, null]}, "conductivity_over_relaxation_time_by_axis_1e18_per_ohm_m_s": {"a": {"300 K": [0.051, 0.51, 5.0, null], "600 K": [0.05, 0.5, 4.9, null], "900 K": [0.049, 0.49, 4.8, null]}, "c": {"300 K": [0.057, 0.57, 5.5, null], "600 K": [0.056, 0.55, 5.4, null], "900 K": [0.054, 0.54, 5.2, null]}}, "fermi_level_above_the_conduction_band_bottom_eV": {"300 K": [-0.06, 0.01, 0.14, null], "600 K": [-0.17, -0.05, 0.13, null], "900 K": [-0.31, -0.12, 0.1, null]}, "conductivity_mass_in_electron_masses": {"300 K": [0.53, 0.53, 0.55, null], "600 K": [0.54, 0.54, 0.56, null], "900 K": [0.56, 0.56, 0.57, null]}, "seebeck_mass_in_electron_masses": {"300 K": [0.52, 0.52, 0.53, null], "600 K": [0.53, 0.53, 0.53, null], "900 K": [0.53, 0.53, 0.53, null]}, "highest_power_factor_over_relaxation_time_1e10_W_per_m_K2_s": {"300 K": 3.0, "600 K": 8.3, "900 K": 15}, "doping_at_that_power_factor_per_cm3": {"300 K": 3e+19, "600 K": 1e+20, "900 K": 2e+20}, "seebeck_coefficient_at_that_power_factor_microvolt_per_K": {"300 K": -130, "600 K": -131, "900 K": -134}, "gap_of_these_bands_eV": 5.4}, "structure": {"cell": {"a": 5.001, "c": 7.007}, "sites": [["In", "1a", 0, 0, 0], ["Ga", "2d", "1/3", "2/3", 0.3469], ["F", "3f", 0.6174, 0, 0.5], ["F", "6g", 0.0504, 0.3457, 0.1871]], "relaxed_in": "r²SCAN", "starting_structure": "a calculated one, made by putting other elements into a structure from the Materials Project or the Crystallography Open Database and relaxing it with the learned potential PET-OMat"}, "ground_state": {"method": "r²SCAN", "program": "dft", "energy_above_hull_meV_per_atom": 25, "magnetic_order": "none"}, "notes_on_the_results": {"notes": ["The bands have a gap of 5.40 eV, against a gap of 5.40 eV without spin–orbit coupling.", "Within 0.3 eV of their bottom, the conduction bands have minima at Γ (one valley).", "A null Seebeck coefficient at one doping is where the Fermi level would lie over 0.5 eV beyond the gap, which wasn't calculated."]}, "run_times": {"this_property": ["r²SCAN+SOC single point with band energies, 3 runs (12 atoms, 72 k-points): from 9 s (bands at 38 k-points) to 12 s (bands at 69 k-points) on 16 vCPUs, summing to 32 s.", "BoltzTraP2, band interpolation and Boltzmann transport (12 atoms, 34 bands, 89 irreducible k-points): 26 s on 4 vCPUs (AMD EPYC).", "BoltzTraP2, band interpolation and search for valleys (12 atoms, 34 bands, 89 irreducible k-points): 6 s on 4 vCPUs (AMD EPYC).", "Together these used 11 vCPU-minutes."]}}